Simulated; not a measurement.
{"formula": "TlBr3", "space_group": "R-3", "property": "electric field gradients and quadrupole couplings", "method": {"name": "r²SCAN+rVV10", "program": "dft", "known_error": "In our tests on 74 crystals, 83 quadrupole couplings of various elements lay typically 10% from the measured ones, and within 25% four times in five, though small ones can be far off."}, "notes": ["The gradients are for atoms at rest. Vzz is the tensor's principal value of largest size. A coupling is the size of eQVzz/h, for the isotope's tabulated quadrupole moment Q (Stone, IAEA, INDC(NDS)-0833, 2021).", "Spin–orbit coupling is left out, which can move the gradients at and beside Tl. In our tests it moved some heavy elements' by next to nothing, and Bi's in Bi₂Se₃ by over half.", "We haven't compared a gradient at Tl with measurement, so the known error doesn't cover it.", "The remaining notes are on the crystal's structure and ground state.", "The gap of a halide in r²SCAN+rVV10 is typically 25 to 35% too narrow, by our tests.", "With spin–orbit coupling a gap in r²SCAN+rVV10 is usually too narrow, so it needn't be nearer the real one than the gap without."], "structure": {"cell": {"a": 6.856, "c": 18.874}, "sites": [["Tl", "6c", 0, 0, 0.166], ["Br", "18f", 0.0018, 0.342, 0.4153]], "relaxed_in": "r²SCAN+rVV10", "starting_structure": "a calculated one from the Alexandria database"}, "values": {"sites": {"Tl": {"Vzz_1e21_V_per_m2": 0.59, "asymmetry": 0.0}, "Br": {"Vzz_1e21_V_per_m2": -32.1, "asymmetry": 0.24, "Vzz_axis": "at 90° to its shortest bond (to Tl)", "isotope": "79Br", "quadrupole_coupling_size_MHz": 240, "highest_NQR_line_MHz": 121}}}, "ground_state": {"method": "r²SCAN+rVV10", "program": "dft", "energy_above_hull_meV_per_atom": 0, "magnetic_order": "none"}, "notes_on_the_results": {"notes": ["By Löwdin's projections, Br's p orbital along the axis of Vzz holds 1.94 electrons, and the two across it 1.65 each on average. These counts move charge from anions to cations, so they compare only between sites with like neighbours, and to about 0.03 electron. In our tests such counts followed large changes of a gradient, but not always those of about 10%."]}, "run_times": {"this_property": ["r²SCAN+rVV10 single point with electric field gradients (8 atoms, 196 k-points): 19 s on 4 vCPUs (Intel Xeon).", "r²SCAN+rVV10 single point (8 atoms, 196 k-points): 26 s on 4 vCPUs (Intel Xeon).", "Together these used 3.0 vCPU-minutes."]}}